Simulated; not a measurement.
{"formula": "Ca2(CN2)Cl2", "space_group": "C2/m", "property": "refractive index and optical absorption", "method": {"name": "r²SCAN by independent particles, moved to HSE06's gap, without excitons, local fields, phonons or spin–orbit coupling", "program": "dft", "known_error": "In our tests on 54 crystals with direct gaps over 1.2 eV, it missed the refractive index measured below the gap by 3% on average, while Abbe numbers were about a quarter too high, and absorption near the edge was often only half the measured."}, "notes": ["Local fields, which are strong in a molecule or a molecular ion, would lower the index most along its bonds, and can halve the birefringence.", "The onsets rest on HSE06's gap, which is too narrow in such halides, and leave out excitons, which lower a real edge and so take back part of that error. In our tests on five, that gap lay from 1.5 eV under the measured edge of absorption to 0.3 above it.", "Coordinates of k are in the reciprocal axes of the conventional cell.", "The remaining notes are on the crystal's structure and ground state.", "The gap in r²SCAN is typically 20 to 30% too narrow, by our tests."], "structure": {"cell": {"a": 9.352, "b": 3.984, "c": 6.937, "beta": 98.21}, "sites": [["Ca", "4i", 0.3137, 0, 0.2273], ["C", "2a", 0, 0, 0], ["N", "4i", 0.1185, 0, 0.9437], ["Cl", "4i", 0.3727, 0, 0.6469]], "relaxed_in": "r²SCAN", "starting_structure": "a calculated one, made by putting other elements into a structure from the Materials Project or the Crystallography Open Database and relaxing it with the learned potential PET-OMat"}, "values": {"refractive_index_at_long_wavelengths": 1.79, "electronic_permittivity": 3.21, "refractive_index_at_589_nm": 1.82, "refractive_index_at_589_nm_by_polarisation": {"along b": 1.71, "at 26° from c": 1.72, "at 18° from a": 2.01}, "birefringence_at_long_wavelengths": 0.271, "birefringence_at_589_nm": 0.295, "abbe_number": 40, "onset_of_direct_absorption_at_1_per_μm_eV": 6.16, "onset_above_band_gap_eV": 0.16, "onset_of_direct_absorption_at_10_per_μm_eV": 6.21, "direct_absorption_at_589_nm_per_μm": 0, "efficiency_of_an_ideal_solar_cell_0.5_μm_thick_by_direct_absorption_percent": 0.0}, "ground_state": {"method": "r²SCAN", "program": "dft", "energy_above_hull_meV_per_atom": 0, "magnetic_order": "none"}, "notes_on_the_results": {"notes": ["Every transition is moved up by 0.95 eV, which makes the least direct gap 6.13 eV, as in HSE06. The band gap in HSE06 is 6.00 eV, and without phonons nothing is absorbed between the two.", "The transition across r²SCAN's least direct gap, at the zone-boundary point k = (1, 0, 0), is forbidden or nearly so: its Kane energy 2|p|²/m is under 0.01 eV. The first transition at that point whose mean Kane energy is 1 eV or more lies 0.48 eV higher. But absorption is strong just above that gap, so the transition across the least direct gap doesn't describe the edge.", "Some polarisation reaches 1 per μm at 6.14 eV, and at 6.33 eV all of them do, a spread of 0.18 eV. The first polarisation lies at 14° from a and the last at 26° from c, 86° apart.", "Up to 13 eV, the mean ε₂, smoothed by 0.1 eV, has peaks of 3.4 at 6.8 eV and 5.3 at 9.1 eV."]}, "run_times": {"this_property": ["HSE06 single point with band energies (7 atoms, 50 k-points, bands at 6 k-points): 6 s on 16 vCPUs (AMD EPYC).", "r²SCAN single point with independent-particle optics (7 atoms, 144 k-points, 36-point k-mesh for the optics, 60 bands, k·p interpolation between the k-points): 19 s on 4 vCPUs (Intel Xeon).", "r²SCAN single point with independent-particle optics (7 atoms, 144 k-points, 1 k-point for the optics, 26 empty bands): 8 s on 4 vCPUs (Intel Xeon).", "Together these used 3.4 vCPU-minutes."]}}